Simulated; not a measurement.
{"formula": "ZrTa4Ru5", "space_group": "P4/mmm", "property": "Mössbauer parameters", "of": {"nucleus": "99Ru"}, "method": {"name": "r²SCAN", "program": "dft", "known_error": "In our tests its isomer shifts missed 11 measured ones by 0.06 mm/s on average, of a range of 1.9."}, "notes": ["The parameters are for atoms at rest. Velocities are for the γ ray of 89.4 keV. The coupling is eQVzz, for the excited level's tabulated quadrupole moment Q of +231 mb (Stone, IAEA, INDC(NDS)-0833, 2021). A site's number counts its element's sites in the structure's order.", "The hyperfine field rests on the calculated magnetic order, leaves out its orbital and dipolar parts, which can be as large, and isn't given as a value. In our tests on two oxides, with parallel spins, it was 0.9 and 2.9 times the measured one.", "The isomer shift is against Ru metal, from the density at the nucleus by a straight line that is fitted to the measured shifts of 11 sites. Four of those are complex ions, which we calculated in salts of our own choice. We haven't compared this nucleus's calculated couplings with measured ones.", "Spin–orbit coupling is left out, which can move the gradients at and beside Ta. In our tests it moved some heavy elements' by next to nothing, and Bi's in Bi₂Se₃ by over half.", "The gradients are those of the magnetic state, whose order, uneven filling of the orbitals or slight distortion can give a site a gradient or an asymmetry that the structure's symmetry forbids."], "caution": "The crystal's structure or ground state is in some doubt; see the notes after the results.", "values": {"sites": {"Ru1": {"isomer_shift_mm_per_s": -0.01, "quadrupole_coupling_mm_per_s": 0.04, "Vzz_1e21_V_per_m2": 0.51, "asymmetry": 0, "Vzz_axis": "along c", "contact_hyperfine_field_T": null}, "Ru2": {"isomer_shift_mm_per_s": 0.02, "quadrupole_coupling_mm_per_s": -0.01, "Vzz_1e21_V_per_m2": -0.11, "asymmetry": 0, "Vzz_axis": "along c", "contact_hyperfine_field_T": null}, "Ru3": {"isomer_shift_mm_per_s": -0.01, "quadrupole_coupling_mm_per_s": -0.04, "Vzz_1e21_V_per_m2": -0.47, "asymmetry": 0, "Vzz_axis": "along c", "contact_hyperfine_field_T": null}}, "mean_isomer_shift_mm_per_s": 0.0}, "structure": {"cell": {"a": 3.096, "c": 16.844}, "sites": [["Zr", "1a", 0, 0, 0], ["Ta", "2g", 0, 0, 0.2048], ["Ta", "2g", 0, 0, 0.4022], ["Ru", "1d", 0.5, 0.5, 0.5], ["Ru", "2h", 0.5, 0.5, 0.1173], ["Ru", "2h", 0.5, 0.5, 0.3048]], "relaxed_in": "r²SCAN", "starting_structure": "a calculated one from the Alexandria database"}, "ground_state": {"method": "r²SCAN", "program": "dft", "energy_above_hull_meV_per_atom": 63, "magnetic_order": "ferromagnetic"}, "notes_on_the_results": {"notes": ["At Ru1, a coarser mesh of k-points changes the quadrupole coupling by 0.01 mm/s.", "At Ru1 the calculation gives a contact hyperfine field of −0.9 T, counted as positive along the crystal's net spin moment.", "At Ru2 the calculation gives a contact hyperfine field of −0.4 T, counted as positive along the crystal's net spin moment.", "At Ru3 the calculation gives a contact hyperfine field of −0.1 T, counted as positive along the crystal's net spin moment.", "By Löwdin's projections, Ru1's d orbitals hold 7.34 electrons, and dxy + dx²−y² − (dxz + dyz)/2 − dz² is −0.05, with z along the axis of Vzz; Ru2's d orbitals hold 7.36 electrons, and dxy + dx²−y² − (dxz + dyz)/2 − dz² is −0.12, with z along the axis of Vzz; Ru3's d orbitals hold 7.34 electrons, and dxy + dx²−y² − (dxz + dyz)/2 − dz² is −0.03, with z along the axis of Vzz. These counts move charge from anions to cations, so they compare only between sites with like neighbours, and to about 0.03 electron. A positive imbalance makes Vzz more positive, but uneven p orbitals, which aren't counted, often outweigh it.", "The remaining notes are on the crystal's structure and ground state.", "DFT often gives a metal weak moments that the real one lacks, so this one's may not be real."]}, "run_times": {"this_property": ["r²SCAN single point with electric field gradients, 2 runs (10 atoms, spin-polarised): 55 s (1,156 k-points) and 85 s (2,646 k-points) on 16 vCPUs.", "r²SCAN single point (10 atoms, 512 k-points, spin-polarised): 98 s on 4 vCPUs (Intel Xeon).", "Together these used 44 vCPU-minutes."]}}